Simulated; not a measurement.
{"formula": "K2NaMoF6", "space_group": "Fm-3m", "property": "electric field gradients and quadrupole couplings", "method": {"name": "r²SCAN+U (U = 2.7 eV on Mo)", "program": "dft", "known_error": "In our tests on 74 crystals, none a known magnet or with a U, 83 quadrupole couplings lay typically 10% from the measured ones, but small ones can be far off, and in four salts with nearly degenerate d orbitals Fe's Mössbauer splittings were mostly 1.6 to 3 times too large."}, "notes": ["The gradients are for atoms at rest. Vzz is the tensor's principal value of largest size.", "The gradients are those of the magnetic state, whose order, uneven filling of the orbitals or slight distortion can give a site a gradient or an asymmetry that the structure's symmetry forbids. Where it makes a site's atoms differ, the largest is given.", "The remaining notes are on the crystal's structure and ground state.", "A real form can lie above another if it is made at high pressure or temperature. DFT can also misrank two forms, as r²SCAN puts rutile above anatase, and hcp Co above bcc.", "The gap in r²SCAN+U may be too narrow, but a U on Mo or W can also open a gap in a crystal that is really a metal.", "r²SCAN+U can choose the wrong magnetic order, or give one to a crystal that really has none."], "caution": "The crystal's structure or ground state is in some doubt; see the notes after the results.", "values": {"sites": {"K": {"Vzz_1e21_V_per_m2": 0.0}, "Na": {"Vzz_1e21_V_per_m2": 0.0}, "Mo": {"Vzz_1e21_V_per_m2": 0.0}, "F": {"Vzz_1e21_V_per_m2": 6.31, "asymmetry": 0.0, "Vzz_axis": "along ⟨100⟩ (along its bonds to Mo and Na)"}}}, "structure": {"cell": {"a": 8.498}, "sites": [["K", "8c", 0.25, 0.25, 0.25], ["Na", "4a", 0, 0, 0], ["Mo", "4b", 0.5, 0.5, 0.5], ["F", "24e", 0.2585, 0, 0]], "relaxed_in": "r²SCAN+U (U = 2.7 eV on Mo)", "starting_structure": "a measured one from the Crystallography Open Database"}, "ground_state": {"method": "r²SCAN+U", "program": "dft", "energy_above_hull_meV_per_atom": 8, "magnetic_order": "ferromagnetic", "kind_of_order_is_decided_in_this_method": false}, "notes_on_the_results": {"notes": ["Among the atoms of F, Vzz lies along 3 different directions.", "By Löwdin's projections, F's p orbital along the axis of Vzz holds 1.84 electrons, and the two across it 1.95 each on average. These counts move charge from anions to cations, so they compare only between sites with like neighbours, and to about 0.03 electron. In our tests an imbalance of under 0.2 electron followed the gradient poorly.", "The remaining notes are on the crystal's structure and ground state.", "The crystal lies 8 meV per atom above another structure of this formula, one from Alexandria in space group P2_1/c.", "The magnetic order is undecided, since the lowest states are too close to rank with confidence.", "The gap depends on the order: in r²SCAN+U and on the same k-points, another state, with opposed spins and no net moment, has a gap that is 0.11 eV wider."]}, "run_times": {"this_property": ["r²SCAN+U single point with electric field gradients (10 atoms, 6×6×6 k-mesh, spin-polarised): 11 s on 4 vCPUs (AMD EPYC).", "r²SCAN+U single point (10 atoms, 6×6×6 k-mesh, spin-polarised): 14 s on 4 vCPUs (AMD EPYC).", "Together these used 1.7 vCPU-minutes."]}}